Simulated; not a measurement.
{"material": "amorphous SiO₂/largely crystalline HfO₂ with an oxide layer of 50% Ba and 50% Ca", "family": "dipole layers between amorphous silica and largely crystalline hafnia", "design": {"dopant": "Ca", "codopant": "Ba", "share": 50}, "added_cations_1e14_per_cm2": {"Ba": 3.63, "Ca": 3.63}, "method": "Learned potentials made this structure. NEP89 quenched the two films, and PET-MAD relaxed them, and then, with every mass set to 25 u, melted the middle of the stack at 5000 K, held it at 3200 K for 4.5 ps, cooled it to 1400 K in 9 ps and then to 100 K, and relaxed it. r²SCAN at 500 eV (PAW, Γ point, dipole correction) then relaxed it for up to 12 steps, towards 0.12 eV/Å. Atoms tagged 0 stayed where the potentials put them, and those tagged 2 moved as one body. The undoped stacks' and crystalline oxides' values were calculated beforehand in the DFT code, with the same PAW files. A threshold shift is the vacuum step of a blank, which is the same stack with a layer of HfO₂, less this stack's.", "check_against_measurements": "This method missed its check: for six elements, differences between mean shifts were 0.32 V off, where 0.25 was allowed and predicting no change gives 0.44. That supports a large change's direction, and not its size. The other quantities are unchecked. No measured shift was compared for Ba. No measured shift was compared for Ca.", "limits": "There is no silicon channel, gate metal or fixed charge, and the layer was put at the interface by hand. The potentials have no explicit long-range electrostatics. PET-MAD's energies favour large dipoles more than r²SCAN's do, so it probably exaggerates differences between layers. The slab's free faces can set its gap. The melt's height is fixed by an assumed volume for each oxide, which the added thickness mostly repeats.", "note": "This is one small glass. Its step scatters from glass to glass by 0.6 to 1.2 V, depending on the layer, so only the mean of many is a prediction. A state's shares are as the DFT code divides it among the atoms, and another division would give other shares.", "zero_of_the_shifts": "The blank only adds HfO₂ to HfO₂, which should shift nothing, yet its vacuum step lies 0.26 ± 0.05 V from that of the stack with no layer, for an unknown cause. So the zero of these shifts is unsure by about that much, and those from the blank were mostly more negative than the measured ones.", "threshold_shift_of_all_cells_V": {"mean": -1.093, "standard_error": 0.077, "cells": 128, "mean_from_the_stack_with_no_layer": -0.828}, "r2SCAN": {"vacuum_step_hafnia_less_silica_eV": -1.233, "slab_gap_eV": 3.241, "highest_filled_state_shares": {"O": 0.95, "Si": 0.04, "Hf": 0.0, "Ca": 0.0, "Ba": 0.01}, "lowest_empty_state_shares": {"O": 0.55, "Si": 0.04, "Hf": 0.1, "Ca": 0.12, "Ba": 0.19}, "threshold_shift_V": 0.088, "largest_force_left_eV_per_angstrom": 0.067, "dopants": {"Ba": {"effective_coordination_number": 4.91, "oxygen_bond_angstrom": 2.679, "share_of_its_oxygens_on_Si": 0.9, "share_of_its_oxygens_on_Hf": 0.29}, "Ca": {"effective_coordination_number": 4.76, "oxygen_bond_angstrom": 2.31, "share_of_its_oxygens_on_Si": 0.63, "share_of_its_oxygens_on_Hf": 0.53}}, "Si_O_Si_bridges": 38, "oxygens_on_one_Si": 20, "O_O_bonds": 0}, "structure_from_the_learned_potentials": {"cell_angstrom": [10.5, 10.5, 29.0], "elements": "O O O O O O O O O Si O O Si Si O Si Si Si O O O O O O O Si O O O O O Si O O O O O O O O O O Si Si Si O Si O O O Si O O O Si Si O O Si Si Si O Si O Si Si O O Si O Si Si O Hf O O Hf Hf Hf O O Hf Hf O O O O Hf O O O O Hf Hf Hf Hf Hf O O O O Hf Hf O O O Hf O Hf O O O Hf Hf O O Hf O O Hf O Hf O O O Hf Hf O O O O O O Hf O O O O O O O O O O O Ca Ba O Ca O Ca Ba O O Ba O O Ca Ba O", "tags": "0110111011010100010100100010011100100001110011011111110100010000010011112111221212211112112211111122211222221222112122222212122111112212221211111111111111111111", "positions_angstrom": [[2.528, 2.356, 7.701], [2.983, 2.125, 14.371], [10.176, 1.498, 14.92], [9.384, 2.866, 5.428], [2.921, 10.172, 9.469], [3.141, 4.012, 12.52], [8.684, 3.682, 14.326], [5.701, 1.542, 8.086], [4.76, 1.436, 10.495], [0.397, 1.418, 11.151], [9.777, 0.232, 5.698], [1.113, 2.282, 10.021], [1.121, 2.605, 8.475], [10.182, 3.076, 14.929], [4.651, 5.591, 5.159], [5.046, 5.304, 8.313], [5.757, 1.38, 6.474], [9.478, 9.638, 9.762], [10.267, 6.33, 7.514], [8.149, 10.379, 10.273], [6.161, 8.542, 7.816], [0.676, 4.146, 8.319], [5.491, 7.545, 14.132], [8.3, 8.687, 6.147], [2.06, 7.514, 8.299], [2.782, 2.344, 6.083], [10.411, 3.858, 16.302], [6.246, 7.569, 5.373], [6.214, 5.723, 7.281], [5.233, 9.136, 10.214], [8.187, 6.671, 15.133], [8.622, 6.792, 10.515], [2.756, 3.814, 5.395], [6.211, 10.37, 5.999], [7.119, 2.319, 10.328], [10.495, 1.789, 7.634], [9.468, 9.701, 8.153], [2.093, 6.323, 5.99], [4.251, 1.66, 5.86], [0.228, 10.356, 10.619], [9.187, 5.485, 9.703], [7.193, 7.326, 9.952], [6.706, 8.83, 6.319], [8.045, 3.649, 6.015], [4.085, 10.381, 10.485], [7.164, 0.734, 12.583], [3.29, 5.213, 5.977], [4.222, 9.874, 14.971], [0.776, 3.746, 13.848], [4.875, 6.61, 9.321], [7.196, 3.619, 15.063], [5.384, 3.968, 9.288], [1.397, 1.683, 12.41], [8.492, 6.379, 12.039], [1.117, 7.121, 7.028], [7.892, 1.182, 11.251], [1.428, 1.684, 5.434], [7.371, 4.934, 5.187], [9.78, 4.975, 8.28], [2.166, 2.981, 13.239], [6.162, 5.963, 5.676], [6.855, 2.518, 6.038], [9.676, 9.382, 6.582], [8.59, 4.231, 7.455], [10.389, 1.69, 6.002], [5.863, 7.982, 9.292], [3.717, 4.89, 7.507], [0.492, 8.458, 6.337], [4.193, 8.274, 14.801], [9.651, 8.081, 10.261], [5.712, 2.334, 9.497], [0.641, 9.221, 17.692], [3.557, 9.118, 23.841], [3.229, 4.329, 18.588], [2.748, 7.641, 14.387], [7.474, 3.46, 16.631], [1.808, 2.718, 23.411], [1.809, 7.967, 23.409], [0.032, 4.431, 18.219], [7.06, 6.677, 23.778], [6.069, 5.89, 17.805], [3.558, 5.303, 22.311], [5.309, 7.966, 23.41], [9.025, 3.224, 18.825], [6.272, 2.369, 14.616], [8.956, 5.934, 17.918], [0.388, 6.599, 15.556], [0.062, 0.053, 22.31], [8.341, 0.338, 18.046], [5.422, 0.509, 17.997], [0.056, 3.868, 23.835], [5.307, 9.433, 22.022], [1.846, 1.369, 19.725], [5.14, 1.684, 19.656], [7.071, 4.118, 18.476], [9.329, 7.418, 16.532], [6.284, 6.731, 15.933], [1.909, 8.272, 17.27], [0.059, 6.679, 23.777], [3.56, 1.428, 23.784], [1.809, 4.182, 22.019], [5.585, 6.778, 19.686], [6.816, 9.554, 18.53], [8.811, 9.437, 22.018], [1.811, 1.455, 21.829], [8.812, 6.708, 21.823], [8.808, 2.716, 23.404], [0.059, 9.12, 23.835], [8.633, 1.445, 19.677], [7.056, 3.866, 23.831], [5.305, 1.454, 21.823], [7.06, 1.427, 23.774], [9.059, 6.881, 19.772], [2.301, 6.546, 16.271], [5.308, 6.705, 21.826], [6.208, 4.913, 14.834], [5.307, 2.716, 23.405], [8.808, 4.185, 22.016], [8.814, 1.457, 21.822], [0.058, 5.302, 22.309], [1.811, 6.704, 21.826], [7.059, 0.05, 22.309], [1.479, 3.056, 18.582], [3.559, 3.869, 23.837], [10.354, 5.391, 20.139], [7.058, 5.302, 22.309], [3.559, 0.051, 22.315], [5.055, 8.451, 18.885], [6.962, 0.211, 20.225], [10.216, 9.296, 16.321], [6.882, 2.687, 19.871], [5.081, 3.343, 18.146], [1.811, 9.431, 22.017], [8.81, 7.969, 23.406], [7.381, 8.002, 19.733], [3.558, 6.677, 23.781], [0.059, 1.427, 23.781], [5.306, 4.183, 22.015], [3.511, 0.239, 20.068], [7.059, 9.118, 23.834], [10.484, 0.676, 20.196], [7.337, 8.378, 16.808], [3.92, 5.591, 19.941], [7.234, 5.478, 20.116], [1.646, 5.666, 18.035], [3.656, 9.611, 17.749], [1.647, 10.296, 14.31], [3.448, 2.762, 19.951], [4.472, 3.066, 15.85], [10.126, 8.295, 18.632], [4.988, 0.945, 13.202], [5.334, 5.443, 12.309], [3.669, 10.116, 12.036], [9.385, 1.857, 11.525], [2.047, 8.113, 10.479], [1.45, 0.066, 18.1], [3.421, 4.856, 16.52], [9.686, 5.724, 13.711], [7.979, 0.35, 15.361], [4.341, 7.574, 16.326]]}, "structure_after_r2SCAN": {"cell_angstrom": [10.5, 10.5, 29.0], "elements": "O O O O O O O O O Si O O Si Si O Si Si Si O O O O O O O Si O O O O O Si O O O O O O O O O O Si Si Si O Si O O O Si O O O Si Si O O Si Si Si O Si O Si Si O O Si O Si Si O Hf O O Hf Hf Hf O O Hf Hf O O O O Hf O O O O Hf Hf Hf Hf Hf O O O O Hf Hf O O O Hf O Hf O O O Hf Hf O O Hf O O Hf O Hf O O O Hf Hf O O O O O O Hf O O O O O O O O O O O Ca Ba O Ca O Ca Ba O O Ba O O Ca Ba O", "tags": "0110111011010100010100100010011100100001110011011111110100010000010011112111221212211112112211111122211222221222112122222212122111112212221211111111111111111111", "positions_angstrom": [[2.528, 2.356, 7.701], [3.026, 2.069, 14.3], [10.229, 1.455, 14.82], [9.384, 2.866, 5.428], [2.907, 10.206, 9.434], [3.18, 3.946, 12.442], [8.724, 3.62, 14.206], [5.701, 1.542, 8.086], [4.767, 1.435, 10.491], [0.412, 1.391, 11.126], [9.777, 0.232, 5.698], [1.119, 2.283, 10.016], [1.121, 2.605, 8.475], [10.219, 3.031, 14.827], [4.651, 5.591, 5.159], [5.046, 5.304, 8.313], [5.757, 1.38, 6.474], [9.485, 9.624, 9.753], [10.267, 6.33, 7.514], [8.156, 10.363, 10.258], [6.161, 8.542, 7.816], [0.676, 4.146, 8.319], [5.553, 7.55, 14.002], [8.3, 8.687, 6.147], [2.06, 7.514, 8.299], [2.782, 2.344, 6.083], [10.444, 3.834, 16.185], [6.246, 7.569, 5.373], [6.214, 5.723, 7.281], [5.215, 9.141, 10.19], [8.242, 6.61, 15.019], [8.621, 6.795, 10.502], [2.756, 3.814, 5.395], [6.211, 10.37, 5.999], [7.134, 2.309, 10.302], [10.495, 1.789, 7.634], [9.468, 9.701, 8.153], [2.093, 6.323, 5.99], [4.251, 1.66, 5.86], [0.243, 10.332, 10.595], [9.176, 5.481, 9.695], [7.192, 7.335, 9.946], [6.706, 8.83, 6.319], [8.045, 3.649, 6.015], [4.071, 10.39, 10.453], [7.183, 0.717, 12.548], [3.29, 5.213, 5.977], [4.237, 9.825, 14.904], [0.821, 3.701, 13.757], [4.878, 6.609, 9.318], [7.23, 3.591, 14.937], [5.389, 3.968, 9.284], [1.426, 1.63, 12.368], [8.499, 6.385, 12.02], [1.117, 7.121, 7.028], [7.908, 1.172, 11.221], [1.428, 1.684, 5.434], [7.371, 4.934, 5.187], [9.78, 4.975, 8.28], [2.207, 2.925, 13.174], [6.162, 5.963, 5.676], [6.855, 2.518, 6.038], [9.676, 9.382, 6.582], [8.59, 4.231, 7.455], [10.389, 1.69, 6.002], [5.862, 7.987, 9.288], [3.717, 4.89, 7.507], [0.492, 8.458, 6.337], [4.223, 8.229, 14.667], [9.659, 8.07, 10.249], [5.718, 2.333, 9.492], [0.682, 9.216, 17.518], [3.614, 9.124, 23.686], [3.288, 4.32, 18.466], [2.801, 7.587, 14.197], [7.519, 3.462, 16.504], [1.865, 2.724, 23.256], [1.865, 7.973, 23.253], [0.091, 4.426, 18.096], [7.116, 6.684, 23.622], [6.117, 5.884, 17.666], [3.614, 5.309, 22.155], [5.365, 7.972, 23.254], [9.095, 3.208, 18.687], [6.297, 2.34, 14.525], [8.996, 5.915, 17.788], [0.435, 6.574, 15.424], [0.118, 0.059, 22.155], [8.4, 0.321, 17.891], [5.474, 0.517, 17.828], [0.112, 3.874, 23.679], [5.364, 9.439, 21.866], [1.899, 1.358, 19.573], [5.201, 1.682, 19.502], [7.143, 4.116, 18.347], [9.371, 7.393, 16.397], [6.335, 6.706, 15.789], [1.948, 8.276, 17.07], [0.116, 6.685, 23.622], [3.616, 1.434, 23.628], [1.865, 4.188, 21.864], [5.639, 6.786, 19.53], [6.862, 9.555, 18.368], [8.867, 9.443, 21.862], [1.867, 1.462, 21.674], [8.868, 6.714, 21.668], [8.865, 2.722, 23.248], [0.116, 9.126, 23.68], [8.695, 1.428, 19.519], [7.112, 3.872, 23.675], [5.362, 1.46, 21.668], [7.116, 1.433, 23.619], [9.104, 6.88, 19.627], [2.346, 6.501, 16.132], [5.365, 6.711, 21.67], [6.254, 4.891, 14.692], [5.363, 2.723, 23.249], [8.864, 4.191, 21.861], [8.87, 1.463, 21.666], [0.114, 5.308, 22.154], [1.867, 6.71, 21.67], [7.115, 0.056, 22.153], [1.529, 3.057, 18.463], [3.615, 3.875, 23.681], [10.408, 5.395, 19.99], [7.114, 5.308, 22.153], [3.615, 0.057, 22.159], [5.103, 8.443, 18.708], [7.011, 0.202, 20.063], [10.247, 9.275, 16.152], [6.953, 2.674, 19.721], [5.144, 3.341, 18.035], [1.868, 9.437, 21.862], [8.866, 7.975, 23.25], [7.433, 8.008, 19.565], [3.615, 6.683, 23.625], [0.115, 1.433, 23.625], [5.362, 4.189, 21.859], [3.567, 0.235, 19.898], [7.115, 9.124, 23.679], [10.541, 0.655, 20.042], [7.385, 8.362, 16.649], [3.98, 5.592, 19.798], [7.291, 5.487, 19.971], [1.714, 5.667, 17.909], [3.704, 9.612, 17.585], [1.673, 10.233, 14.234], [3.504, 2.752, 19.816], [4.518, 2.99, 15.778], [10.184, 8.279, 18.466], [5.002, 0.896, 13.163], [5.321, 5.47, 12.217], [3.644, 10.098, 11.994], [9.401, 1.837, 11.493], [2.072, 8.114, 10.48], [1.488, 0.066, 17.927], [3.451, 4.796, 16.379], [9.748, 5.658, 13.624], [8.035, 0.307, 15.217], [4.354, 7.498, 16.175]]}, "run_times": ["melt and quench of 2 cells with the learned potential PET-MAD, 64 runs (160 atoms): 1,966 to 6,242 s each on 4 vCPUs (AMD EPYC, Intel Xeon).", "r²SCAN relaxation, 128 runs (160 atoms): 118 to 1,112 s each on 16 vCPUs (AMD EPYC, Intel Xeon).", "HSE06 single point, 4 runs (160 atoms): 519 to 1,405 s each on 16 vCPUs (AMD EPYC, Intel Xeon)."]}